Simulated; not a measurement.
{"formula": "C11H12Cl2N2OS", "space_group": "P-1", "property": "Bader charges", "method": {"name": "r²SCAN+rVV10, with Bader's analysis of the density", "program": "our DFT code", "known_error": "In our tests on over 100 crystals, our DFT code's and VASP's mean charges of an element differed by 0.01 e in the median, and by about 0.3 e at most, in perchlorates, where our DFT code's match a calculation with all the electrons."}, "notes": ["Sites are numbered by element in the order of the structure's list, and are given only where an element's atoms differ by 0.05 e or more.", "A Bader charge is not an oxidation state: in a salt it's usually smaller, and in an alloy it also counts how the atoms share the space.", "Our own script averages the atoms' charges, and gives any maximum of the density on a bond between two like atoms of a non-metal or metalloid to those atoms.", "The remaining notes are on the crystal's structure and ground state.", "In a crystal of molecules, the gap in r²SCAN+rVV10 was typically 35 to 45% narrower than by G₀W₀ in our tests."], "values": {"mean_charges_e": {"C": 0.26, "H": 0.12, "O": -1.24, "N": -1.33, "S": 0.01, "Cl": -0.22}, "charges_of_unlike_sites_e": {"C1": 0.09, "C2": 0.0, "C3": 0.01, "C4": 0.74, "C5": 0.39, "C6": 0.1, "C7": 0.04, "C8": -0.02, "C9": 0.05, "C10": 1.47, "C11": -0.01, "H1": 0.1, "H2": 0.01, "H3": 0.48, "H4": 0.0, "H5": 0.1, "H6": 0.01, "H7": 0.05, "H8": 0.51, "H9": 0.11, "H10": 0.01, "H11": 0.01, "H12": 0.05}, "mean_basin_volumes_Å3": {"C": 9.1, "H": 6.0, "O": 16.1, "N": 13.9, "S": 31.4, "Cl": 29.5}}, "structure": {"cell": {"a": 5.958, "b": 10.877, "c": 11.065, "alpha": 110.42, "beta": 99.83, "gamma": 105.28}, "sites": [["C", "2i", -0.0028, 0.343, 0.0955], ["C", "2i", 0.0411, 0.4847, 0.3264], ["C", "2i", 0.1178, 0.3965, 0.2319], ["C", "2i", 0.1406, 0.2502, 0.5724], ["C", "2i", 0.157, 0.4805, 0.7158], ["C", "2i", 0.2007, 0.6207, 0.9467], ["C", "2i", 0.2785, 0.5326, 0.8519], ["C", "2i", 0.2786, 0.9637, 0.826], ["C", "2i", 0.3491, 0.8457, 0.7387], ["C", "2i", 0.3931, 0.2168, 0.4152], ["C", "2i", 0.4492, 0.101, 0.3174], ["H", "2i", 0.1373, 0.5282, 0.4325], ["H", "2i", 0.1331, 0.9239, 0.8655], ["H", "2i", 0.1631, 0.0659, 0.4536], ["H", "2i", 0.1913, 0.7684, 0.6546], ["H", "2i", 0.2712, 0.3678, 0.2632], ["H", "2i", 0.2163, 0.0184, 0.7683], ["H", "2i", 0.2808, 0.0303, 0.2365], ["H", "2i", 0.3613, 0.4287, 0.5763], ["H", "2i", 0.4302, 0.5031, 0.8841], ["H", "2i", 0.433, 0.0416, 0.9119], ["H", "2i", 0.4057, 0.7896, 0.7963], ["H", "2i", 0.5014, 0.9615, 0.6304], ["O", "2i", 0.48, 0.3405, 0.4357], ["N", "2i", 0.2364, 0.3897, 0.6186], ["N", "2i", 0.2316, 0.172, 0.4793], ["S", "2i", 0.0798, 0.8307, 0.3768], ["Cl", "2i", 0.0979, 0.2335, 0.9809], ["Cl", "2i", 0.3459, 0.682, 0.1159]], "relaxed_in": "r²SCAN+rVV10", "starting_structure": "a measured one from the Crystallography Open Database"}, "ground_state": {"method": "r²SCAN+rVV10", "program": "our DFT code", "energy_above_hull_meV_per_atom": 251, "magnetic_order": "none"}, "notes_on_the_results": {"notes": ["The remaining notes are on the crystal's structure and ground state.", "Its volume ends 7% smaller than in the measured structure from which it began. The calculation leaves out thermal and zero-point expansion."]}, "run_times": {"this_property": ["Our DFT code, r²SCAN+rVV10 single point with Bader charges (58 atoms, 90 k-points): 39 s on 16 vCPUs (AMD EPYC)."]}}